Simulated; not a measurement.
{"formula": "Rh4SnGe3", "space_group": "Pm", "property": "plasma frequency and Fermi velocity", "method": {"name": "r²SCAN", "program": "The DFT code and BoltzTraP2 26.3.1", "known_error": "In our tests on 28 metals, its plasma frequencies missed the measured ones by 13% in the median and were mostly too high, most of all in the magnets Fe and FeSn, at 1.7 and 2.6 times the measured."}, "notes": ["BoltzTraP2 interpolated the bands from 1134 irreducible k-points. The sums over the Fermi surface are at 300 K, without spin–orbit coupling. The plasma frequency is Drude's, unscreened. All electrons are taken to have one mean free path λ, which isn't calculated. Correlations that make electrons heavier are left out."], "values": {"plasma_frequency_eV": 4.46, "rms_fermi_velocity_1e5_m_per_s": 5.04, "resistivity_times_mean_free_path_1e-16_ohm_m2": 13.3, "lowest_plasma_frequency_eV": 2.53, "highest_plasma_frequency_eV": 6.03, "resistivity_times_mean_free_path_along_best_axis_1e-16_ohm_m2": 7.82, "resistivity_times_mean_free_path_along_worst_axis_1e-16_ohm_m2": 31.7}, "structure": {"cell": {"a": 5.709, "b": 3.486, "c": 6.467, "beta": 90.37}, "sites": [["Rh", "1a", 0, 0, 0], ["Rh", "1a", 0.4901, 0, 0.0752], ["Rh", "1b", 0.0102, 0.5, 0.6121], ["Rh", "1b", 0.4918, 0.5, 0.5133], ["Sn", "1a", 0.8049, 0, 0.3705], ["Ge", "1a", 0.3029, 0, 0.7249], ["Ge", "1b", 0.2027, 0.5, 0.2228], ["Ge", "1b", 0.6991, 0.5, 0.8727]], "relaxed_in": "r²SCAN", "starting_structure": "a calculated one from the Open Quantum Materials Database"}, "ground_state": {"method": "r²SCAN", "program": "dft", "energy_above_hull_meV_per_atom": 46, "magnetic_order": "none"}, "notes_on_the_results": {"notes": ["The plasma frequency is 6.03 eV along b, 4.12 at 2° from the normal to the ab plane and 2.53 at 2° from a, with a root mean square of 4.46. On their own k-mesh, these sums have 0.48 states per eV and atom at the Fermi level.", "The resistivity times λ is 7.82 × 10⁻¹⁶ Ω m² along b, 15.0 at 2° from the normal to the ab plane and 31.7 at 2° from a, with a harmonic mean of 13.3."]}, "run_times": {"this_property": ["r²SCAN single point with band energies, 5 runs (8 atoms, 320 k-points): from 13 s (bands at 155 k-points) to 28 s (bands at 1,134 k-points) on 16 vCPUs (AMD EPYC), summing to 97 s.", "BoltzTraP2, band interpolation and Boltzmann transport, 3 runs (8 atoms, 4 bands): from 5 s (155 irreducible k-points) to 8 s (1,134 irreducible k-points) on 4 vCPUs (AMD EPYC), summing to 18 s.", "Together these used 27 vCPU-minutes."]}}